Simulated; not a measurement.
{"formula": "Mg4RhCu3", "space_group": "P4/mmm", "property": "Bader charges", "method": {"name": "r²SCAN, with Bader's analysis of the density", "program": "our DFT code", "known_error": "In our tests on over 100 crystals, our DFT code's and VASP's mean charges of an element differed by 0.01 e in the median, and by about 0.3 e at most, in perchlorates, where our DFT code's match a calculation with all the electrons."}, "notes": ["Sites are numbered by element in the order of the structure's list, and are given only where an element's atoms differ by 0.05 e or more.", "A Bader charge is not an oxidation state: in a salt it's usually smaller, and in an alloy it also counts how the atoms share the space.", "Our own script averages the atoms' charges, and gives any maximum of the density on a bond between two like atoms of a non-metal or metalloid to those atoms.", "Electrons between the atoms, as in an electride, count as an atom's unless the density has a maximum there."], "structure": {"cell": {"a": 4.4, "c": 6.21}, "sites": [["Mg", "4i", 0, 0.5, 0.2473], ["Rh", "1a", 0, 0, 0], ["Cu", "1b", 0, 0, 0.5], ["Cu", "1c", 0.5, 0.5, 0], ["Cu", "1d", 0.5, 0.5, 0.5]], "relaxed_in": "r²SCAN", "starting_structure": "a calculated one from the Alexandria database"}, "values": {"mean_charges_e": {"Mg": 1.56, "Rh": -2.23, "Cu": -1.34}, "charges_of_unlike_sites_e": {"Cu1": -1.33, "Cu2": -1.19, "Cu3": -1.5}, "mean_basin_volumes_Å3": {"Mg": 5.6, "Rh": 29.2, "Cu": 22.9}}, "ground_state": {"method": "r²SCAN", "program": "our DFT code", "energy_above_hull_meV_per_atom": 59, "magnetic_order": "none"}, "run_times": {"this_property": ["Our DFT code, r²SCAN single point with Bader charges (8 atoms, 720 k-points): 19 s on 4 vCPUs (AMD EPYC)."]}}